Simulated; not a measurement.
{"film": "amorphous InGaZnO₄ of low density (5.53 g/cm³)", "defect": "one added H", "series": "Added H atoms in amorphous InGaZnO₄ of low density (5.53 g/cm³), from site to site", "method": "Plane-wave PAW DFT in our DFT code, at the one k-point (¼, ¼, ¼) and at the film's own fixed lattice. r²SCAN found the structures, with the middle of a smooth cutoff at 330 eV in the searches and then at 540 eV. HSE06, DD-PBE0 and HISS are single points at those structures, at 510 eV. DD-PBE0 has 1/ε∞ = 0.292 of exact exchange, by the film's calculated ε∞, and HISS is a double range-separated hybrid. An even number of electrons was relaxed without spin, and then tested for a lower magnetic state in r²SCAN, but in the hybrids only at saddles with a narrow gap. \"HSE06, relaxed\" is no single point, but has each structure converged again in HSE06. At each charge DFT relaxed starting structures about the site, and for a full shell that stayed there a learned potential proposed more. The lowest form at the site was taken, which needn't be the lowest in the cell. Where hops were searched, it then settled, step by step, into any lower minimum that it reaches with its electrons kept, either over less than 0.2 eV or, if that minimum is no hop away, by a way no higher than its lowest hop. Values are for the settled form unless they say otherwise. H was searched throughout one sphere, of radius 3.5 Å about an O, so its forms lie at different places. At +1 it's a hydroxyl. At −1 it was searched as H⁻ on metal, and separately as a hydroxyl beside two electrons that metals trap within 4.2 Å of the H, and a level takes the lower of those in each method unless it says otherwise. That second search mostly began by drawing two metals together as the O between them made way. It had no learned potential, hops or settling, so how fast its form arises is unknown, and charge 0 wasn't started from it. A hop moves an O or H by over 1.5 Å to another site, or changes what an H is bonded to. It keeps any trapped electrons at every minimum and saddle on its way, and in r²SCAN has a barrier back of at least 0.15 eV. Its barrier is r²SCAN's highest saddle over the start, with no zero-point energy or correction for images. Where it has several, those within 0.1 eV of that one were tested too, and some lower ones, as where its prefactor is large. Its rate adds the waiting time over any of them that lengthens the wait by a quarter or more in some method. An untested one may still be the slowest. A rate is along that one way, and counts no time in any minimum but the start. A hop's end may fall further. A single hop may be undone, so these aren't the activation energies of diffusion. Climbing-image nudged elastic bands (NEBs) ran towards the likeliest neighbouring minima. A saddle was sought at each hump, and any that converged was relaxed down both sides, until saddles, or NEBs with no hump, joined the two ends, or a few rounds had run. The lowest hops found are given, with each sort of end in turn. Rates are from harmonic transition-state theory with quantum modes and no thermal expansion, times Skodje and Truhlar's tunnelling factor for a parabolic barrier. A prefactor is one saddle's rate divided by exp(−barrier/kT), so it includes the zero-point energy, which the barrier leaves out. Every method's rate has r²SCAN's prefactor, in which any other mode within 15 cm⁻¹ of zero counts as 15. The modes are the whole cell's, at the lower cutoff. Structures and charges are r²SCAN's. In, Ga and Zn count as bonded to O within 2.65, 2.35 and 2.5 Å, and to H within 2.45, 2.2 and 2.25. A bond to O is broken or made if it passes that by 0.15 Å on both sides. Coordinates are in Å from the O, the vacant site, the H or the middle of two H.", "film's_making": "The film is modelled by 8 cubic, periodic and stoichiometric cells of 168 atoms, with no surface and no hydrogen of their own. A learned potential cooled each from a melt, at 10 K/ps from 1,900 to 700 K, in a swollen box that it then released, which left it less dense, with wider voids. r²SCAN relaxed the cells to zero pressure, though a cube keeps a shear stress of about 1 GPa, and aged them: it put a vacancy (neutral, and +2) or a proton at each O, or a hydride beside each metal atom, relaxed, undid that and relaxed again, and kept any form that was over 0.04 eV lower with no O–O or metal–metal bond. A wider search can still find lower ones. A sputtered or ALD film isn't made so, and its structure may differ.", "known_errors": "At 34 sites r²SCAN's search was repeated with twice the effort and another seed. Of their 50 lowest barriers, 37 stayed within 0.05 eV. The rest moved by a median of 24%, and three several-fold, mostly as the defect began in another form. At the full cutoff and with opposite finite differences, 12 hops' r²SCAN prefactors moved by 0.08 of a decade (root mean square; 20%), but the harmonic approximation itself wasn't tested. Converged again in cells eight times as large, in r²SCAN at the lower cutoff, 61 barriers moved by 0.10 eV (root mean square; 12% of their mean), and most where the defect rearranges the film widely. Nine more had saddles whose filled level lay over r²SCAN's conduction edge or within 0.3 eV of it, and at least four of those ionised. Even with their electrons kept at the defect, the nine fell by 25% on average (17% in HSE06 at those structures), and two by over 75%. At the same structures, 31 r²SCAN barriers differed in VASP by 0.05 eV (root mean square; 6%). Against the RPA at the same structures, 36 barriers of defects with H were on average 12% lower in r²SCAN, and 7 to 8% in HSE06 and DD-PBE0, while HISS's scattered by 12%. For 24 of bare vacancies, the root mean square difference was 5% in HSE06 and DD-PBE0, 10% in r²SCAN and 14% in HISS. ", "lab_check": "We found no measurement of single hops in a film, or of H⁻'s, so only H⁺'s long-range diffusion was tested. For H⁺ in crystalline In₂O₃, HSE06's diffusivity at 450 °C was 6 times the measured one, within our bar of 30 times, but its activation energy was 44% (0.21 eV) too high, which misses our bar of 25%. In amorphous InGaZnO₄, HSE06's diffusivity (a geometric mean of eight cells) was off from four measured ones by a factor of 12 (from the logarithms' root mean square), within the bar of 30, being about 12 times too low at 100 °C and 19 times too high at 400. Its activation energy was 54% (0.44 eV) over the slope through those four, which misses the bar of 25%, and the other methods' were 46 to 68% over. The search was widened after the first comparison, in which HSE06 had a factor of 14 and 61%. The four are from one study, by way of a later paper's figure, of films rich in H whose ratio we took to be 1:1:1, and don't lie on one line: deuterium's slope up to 200 °C is 0.89 eV, and H's from 300 °C is 1.29. In crystalline ZnO, where we set no bar as measured slopes disagree, HSE06's diffusivity at 300 °C was about 85 times two measured ones, which traps may lower. Models of films' anneals and transistors' drift that were built on like calculations have missed their tests against measurements.", "cell": {"atoms": "In24 Ga24 Zn24 O96", "side_Å": 13.16, "film's_density_g/cm³": 5.53}, "site": "cell 4, site 114, an O that was chosen at random, apart from its cell's others", "charges": [{"charge": "+1", "start": {"hydrogen_is": "a hydroxyl", "hydrogen": [{"nearest_O_Å": 0.993, "next_O_Å": 1.74, "between_those_O_Å": 2.68, "nearest_O's_metals": "Zn at 2.09 Å (4 O), Ga at 2.11 Å (5 O), In at 2.15 Å (5 O)", "Bader_charge_e": 0.63}]}, "search": "18 relaxations at neighbouring places, 31 NEBs and 42 saddles", "hops": [{"hop": "the proton moves to another O", "saddles_on_the_way": 1, "H_moves_Å": [1.55], "film's_change": {"furthest_move": "Zn by 0.33 Å", "bonds_broken": "1 Zn–O"}, "saddle": {"its_unstable_mode_moves_most": "H", "hydrogen": [{"nearest_O_Å": 1.198, "next_O_Å": 1.23, "between_those_O_Å": 2.31, "nearest_O's_metals": "Zn at 1.96 Å (4 O), Ga at 2.05 Å (5 O), In at 2.11 Å (5 O)", "Bader_charge_e": 0.62}], "atoms_within_3.5_Å_of_the_moving_H_xyz": "H 0.00 0.00 0.00; O -0.61 1.01 0.18; O 1.10 -0.54 0.13; Ga 1.10 1.15 1.30; Zn -0.83 1.46 -1.71; O -1.31 -0.27 -2.40; Zn -2.06 -1.55 -1.17; O -0.97 -2.68 -0.09; Zn 1.79 -1.72 1.59; In -2.54 1.28 0.99; In 2.40 -1.28 -1.36; O 0.20 1.31 2.88; O -3.16 -0.40 0.03; O 1.81 2.63 0.44; O 2.62 0.05 2.13", "imaginary_wavenumber_cm⁻¹": 934}, "end": {"hydrogen_is": "a hydroxyl", "hydrogen": [{"nearest_O_Å": 0.985, "next_O_Å": 1.8, "between_those_O_Å": 2.49, "nearest_O's_metals": "Zn at 1.99 Å (4 O), Ga at 2.15 Å (5 O), In at 2.15 Å (5 O)", "Bader_charge_e": 0.61}]}, "end_over_the_start_eV": {"r²SCAN": 0.32, "HSE06": 0.31, "DD-PBE0": 0.3, "HISS": 0.29}, "barrier_eV": {"r²SCAN": 0.51, "HSE06": 0.51, "DD-PBE0": 0.52, "HISS": 0.56}, "barrier's_range_across_methods": {"eV": 0.06, "percent_of_their_mean": 11}, "zero-point_change_eV": -0.1, "rates": {"100 °C": {"prefactor_THz": 120.0, "log10_of_the_rate_per_second": {"r²SCAN": 7.3, "HSE06": 7.2, "DD-PBE0": 7.1, "HISS": 6.5}, "range_in_decades": 0.8, "H's_rate_over_D's": 4.0}, "250 °C": {"prefactor_THz": 43.0, "log10_of_the_rate_per_second": {"r²SCAN": 8.8, "HSE06": 8.7, "DD-PBE0": 8.7, "HISS": 8.2}, "range_in_decades": 0.6, "H's_rate_over_D's": 2.7}, "400 °C": {"prefactor_THz": 25.0, "log10_of_the_rate_per_second": {"r²SCAN": 9.6, "HSE06": 9.6, "DD-PBE0": 9.5, "HISS": 9.2}, "range_in_decades": 0.4, "H's_rate_over_D's": 2.2}}}, {"hop": "the proton moves to another O", "saddles_on_the_way": 2, "H_moves_Å": [3.44], "film's_change": {"furthest_move": "Zn by 1.04 Å", "move_over_0.5_Å": "1 Zn and 3 O", "bonds_broken": "1 Ga–O and 2 Zn–O", "bonds_made": "1 Zn–O"}, "saddle": {"its_unstable_mode_moves_most": "H", "hydrogen": [{"nearest_O_Å": 1.129, "next_O_Å": 1.27, "between_those_O_Å": 2.36, "nearest_O's_metals": "Ga at 1.89 Å (4 O), Zn at 1.97 Å (4 O), In at 2.27 Å (5 O)", "Bader_charge_e": 0.6}], "atoms_within_3.5_Å_of_the_moving_H_xyz": "H 0.00 0.00 0.00; O 0.67 -0.22 0.89; O -0.82 -0.20 -0.95; Zn -0.21 -1.92 0.40; Ga -1.69 1.36 -0.32; Ga 2.30 -0.04 -0.05; O 2.01 -1.07 -1.50; O -2.05 1.21 1.50; In 0.17 -1.10 -2.64; O -0.68 2.80 -0.92; O 2.67 1.66 -0.72; In 1.50 0.45 2.89; O 0.21 -3.17 -0.94; Zn 1.29 2.94 -1.21; O 0.63 2.29 2.56", "imaginary_wavenumber_cm⁻¹": 426}, "end": {"hydrogen_is": "a hydroxyl", "hydrogen": [{"nearest_O_Å": 1.02, "next_O_Å": 1.56, "between_those_O_Å": 2.57, "nearest_O's_metals": "Ga at 1.93 Å (4 O), Zn at 2.07 Å (4 O), In at 2.30 Å (5 O)", "Bader_charge_e": 0.62}]}, "end_over_the_start_eV": {"r²SCAN": 0.42, "HSE06": 0.37, "DD-PBE0": 0.33, "HISS": 0.26}, "barrier_eV": {"r²SCAN": 1.1, "HSE06": 1.07, "DD-PBE0": 1.05, "HISS": 0.99}, "barrier's_range_across_methods": {"eV": 0.12, "percent_of_their_mean": 11}, "zero-point_change_eV": -0.05, "other_saddles_that_slow_it": [{"over_r²SCAN's_highest_eV": {"r²SCAN": -0.15, "HSE06": -0.14, "DD-PBE0": -0.12, "HISS": -0.07}, "imaginary_wavenumber_cm⁻¹": 227, "zero-point_change_eV": 0.0, "prefactor_THz": {"100 °C": 5.1, "250 °C": 6.0, "400 °C": 6.7}}], "rates": {"100 °C": {"prefactor_THz": 33.0, "log10_of_the_rate_per_second": {"r²SCAN": -1.4, "HSE06": -1.0, "DD-PBE0": -0.8, "HISS": 0.0}, "range_in_decades": 1.4, "H's_rate_over_D's": 2.7}, "250 °C": {"prefactor_THz": 19.0, "log10_of_the_rate_per_second": {"r²SCAN": 2.6, "HSE06": 2.9, "DD-PBE0": 3.1, "HISS": 3.6}, "range_in_decades": 1.0, "H's_rate_over_D's": 2.0}, "400 °C": {"prefactor_THz": 14.0, "log10_of_the_rate_per_second": {"r²SCAN": 4.8, "HSE06": 5.0, "DD-PBE0": 5.2, "HISS": 5.6}, "range_in_decades": 0.7, "H's_rate_over_D's": 1.7}}, "notes": ["Its rates, and H's over D's (in r²SCAN), count the other saddle given too, while the barrier and the prefactor beside them are those of r²SCAN's highest alone. A height over it is from single points at both saddles, as the search left them, with spin tested only at a narrow gap."]}, {"hop": "the proton moves to another O", "saddles_on_the_way": 2, "H_moves_Å": [2.61], "film's_change": {"furthest_move": "O by 0.60 Å", "move_over_0.5_Å": "1 O", "bonds_broken": "1 Ga–O"}, "saddle": {"its_unstable_mode_moves_most": "H", "hydrogen": [{"nearest_O_Å": 1.159, "next_O_Å": 1.41, "between_those_O_Å": 2.55, "nearest_O's_metals": "Ga at 1.88 Å (4 O), Zn at 2.03 Å (4 O), Zn at 2.10 Å (4 O)", "Bader_charge_e": 0.62}], "atoms_within_3.5_Å_of_the_moving_H_xyz": "H 0.00 0.00 0.00; O -0.87 0.17 -0.74; O 0.94 0.01 1.05; Zn -0.76 2.16 -0.10; Zn -2.11 -1.02 0.34; In 2.52 -0.71 -0.09; O 1.51 -1.09 -1.93; O -0.98 -2.17 1.34; O -0.73 1.98 1.77; Ga -1.30 0.07 -2.57; Ga 0.91 1.60 2.51; O 0.53 2.96 -1.30; Zn 1.60 -1.18 2.66; O -3.14 0.42 1.18", "imaginary_wavenumber_cm⁻¹": 956}, "end": {"hydrogen_is": "a hydroxyl", "hydrogen": [{"nearest_O_Å": 1.042, "next_O_Å": 1.53, "between_those_O_Å": 2.56, "nearest_O's_metals": "Ga at 1.85 Å (4 O), Zn at 2.05 Å (4 O), Zn at 2.16 Å (4 O)", "Bader_charge_e": 0.64}]}, "end_over_the_start_eV": {"r²SCAN": 0.38, "HSE06": 0.34, "DD-PBE0": 0.34, "HISS": 0.32}, "barrier_eV": {"r²SCAN": 1.24, "HSE06": 1.29, "DD-PBE0": 1.32, "HISS": 1.38}, "barrier's_range_across_methods": {"eV": 0.14, "percent_of_their_mean": 11}, "zero-point_change_eV": -0.13, "rates": {"100 °C": {"prefactor_THz": 2900.0, "log10_of_the_rate_per_second": {"r²SCAN": -1.3, "HSE06": -1.9, "DD-PBE0": -2.4, "HISS": -3.2}, "range_in_decades": 1.9, "H's_rate_over_D's": 4.7}, "250 °C": {"prefactor_THz": 800.0, "log10_of_the_rate_per_second": {"r²SCAN": 2.9, "HSE06": 2.5, "DD-PBE0": 2.2, "HISS": 1.6}, "range_in_decades": 1.3, "H's_rate_over_D's": 2.9}, "400 °C": {"prefactor_THz": 420.0, "log10_of_the_rate_per_second": {"r²SCAN": 5.3, "HSE06": 5.0, "DD-PBE0": 4.7, "HISS": 4.3}, "range_in_decades": 1.0, "H's_rate_over_D's": 2.3}}}], "notes": ["At the start, relaxing in HSE06 led to another structure, with a move of 0.8 Å, so that has no value."]}, {"charge": "−1", "start": {"hydrogen_is": "H on metal", "hydrogen": [{"nearest_O_Å": 2.523, "its_metals": "Zn at 1.68 Å (4 O), Zn at 1.88 Å (4 O), Zn at 2.06 Å (4 O)", "Bader_charge_e": -0.48}]}, "search": "22 relaxations at neighbouring places, 14 NEBs and 22 saddles", "ionising": "It can give electrons to the conduction band, as it becomes a hydroxyl. In r²SCAN the lowest such way found has its top 1.25 eV over the start. That is only an upper bound, and has no rate, since the band lies well over its true edge at this k-point.", "hops": [{"hop": "H moves among the metals", "saddles_on_the_way": 1, "H_moves_Å": [2.92], "film's_change": {"furthest_move": "O by 1.45 Å", "move_over_0.5_Å": "3 O", "bonds_broken": "1 In–O and 1 Zn–O", "bonds_made": "3 Zn–O"}, "saddle": {"its_unstable_mode_moves_most": "H", "hydrogen": [{"nearest_O_Å": 2.373, "its_metals": "Zn at 1.59 Å (3 O), Zn at 1.77 Å (4 O)", "Bader_charge_e": -0.42}], "atoms_within_3.5_Å_of_the_moving_H_xyz": "H 0.00 0.00 0.00; Zn 0.02 -0.84 -1.35; Zn -0.48 -1.00 1.38; O 1.09 1.82 -1.07; O 1.01 -0.18 2.26; In 1.76 1.37 1.14; O -0.93 -2.35 -0.18; O -1.59 2.09 -0.07; Ga -0.73 2.08 -1.82; O -0.58 0.39 -2.79; O -2.15 -0.16 2.10; Zn -3.02 0.62 0.60; Ga 2.59 1.10 -1.80; O 3.30 0.53 -0.15; O 0.81 -2.22 -2.41", "imaginary_wavenumber_cm⁻¹": 77}, "end": {"hydrogen_is": "H on metal", "hydrogen": [{"nearest_O_Å": 2.514, "its_metals": "Zn at 1.59 Å (3 O), Zn at 2.19 Å (4 O), In at 2.25 Å (4 O)", "Bader_charge_e": -0.44}]}, "end_over_the_start_eV": {"r²SCAN": 0.53, "HSE06": 0.6, "DD-PBE0": 0.63, "HISS": 0.73, "HSE06, relaxed": 0.61}, "barrier_eV": {"r²SCAN": 0.85, "HSE06": 0.91, "DD-PBE0": 0.94, "HISS": 1.02, "HSE06, relaxed": 0.91}, "barrier's_range_across_methods": {"eV": 0.17, "percent_of_their_mean": 18}, "zero-point_change_eV": -0.03, "rates": {"100 °C": {"prefactor_THz": 25.0, "log10_of_the_rate_per_second": {"r²SCAN": 2.0, "HSE06": 1.1, "DD-PBE0": 0.8, "HISS": -0.3, "HSE06, relaxed": 1.1}, "range_in_decades": 2.3, "H's_rate_over_D's": 0.9}, "250 °C": {"prefactor_THz": 25.0, "log10_of_the_rate_per_second": {"r²SCAN": 5.2, "HSE06": 4.6, "DD-PBE0": 4.4, "HISS": 3.6, "HSE06, relaxed": 4.6}, "range_in_decades": 1.6, "H's_rate_over_D's": 1.0}, "400 °C": {"prefactor_THz": 25.0, "log10_of_the_rate_per_second": {"r²SCAN": 7.1, "HSE06": 6.6, "DD-PBE0": 6.4, "HISS": 5.8, "HSE06, relaxed": 6.6}, "range_in_decades": 1.3, "H's_rate_over_D's": 1.0}}}, {"hop": "H moves among the metals", "saddles_on_the_way": 1, "H_moves_Å": [4.28], "film's_change": {"furthest_move": "Zn by 1.11 Å", "move_over_0.5_Å": "2 Zn and 1 O", "bonds_broken": "2 Zn–O", "bonds_made": "1 Zn–O"}, "saddle": {"its_unstable_mode_moves_most": "H", "hydrogen": [{"nearest_O_Å": 2.708, "its_metals": "Zn at 1.63 Å (4 O)", "Bader_charge_e": -0.44}], "atoms_within_3.5_Å_of_the_moving_H_xyz": "H 0.00 0.00 0.00; Zn 1.13 0.12 1.18; Ga 1.86 -0.65 -1.50; In -1.30 -1.86 -1.46; O 0.35 -1.09 -2.45; O 2.21 -1.58 0.10; O 2.30 1.08 -1.14; O -0.15 1.09 2.59; Zn 0.99 2.43 -1.14; O -0.79 2.85 -0.45; O 0.83 -1.41 2.53; O -2.09 0.73 -2.25; Zn -1.64 2.05 1.79; O -2.88 1.36 0.59; Ga -2.33 2.02 -1.01; O -0.64 -3.28 0.17; In 1.13 -3.08 1.19", "imaginary_wavenumber_cm⁻¹": 82}, "end": {"hydrogen_is": "H on metal", "hydrogen": [{"nearest_O_Å": 2.741, "its_metals": "Zn at 1.68 Å (3 O), In at 1.94 Å (5 O)", "Bader_charge_e": -0.44}]}, "end_over_the_start_eV": {"r²SCAN": 0.26, "HSE06": 0.31, "DD-PBE0": 0.33, "HISS": 0.38, "HSE06, relaxed": 0.32}, "barrier_eV": {"r²SCAN": 1.11, "HSE06": 1.22, "DD-PBE0": 1.25, "HISS": 1.31, "HSE06, relaxed": 1.23}, "barrier's_range_across_methods": {"eV": 0.19, "percent_of_their_mean": 16}, "zero-point_change_eV": -0.05, "rates": {"100 °C": {"prefactor_THz": 270.0, "log10_of_the_rate_per_second": {"r²SCAN": -0.6, "HSE06": -2.1, "DD-PBE0": -2.4, "HISS": -3.2, "HSE06, relaxed": -2.1}, "range_in_decades": 2.6, "H's_rate_over_D's": 1.2}, "250 °C": {"prefactor_THz": 230.0, "log10_of_the_rate_per_second": {"r²SCAN": 3.6, "HSE06": 2.6, "DD-PBE0": 2.4, "HISS": 1.8, "HSE06, relaxed": 2.6}, "range_in_decades": 1.9, "H's_rate_over_D's": 1.1}, "400 °C": {"prefactor_THz": 210.0, "log10_of_the_rate_per_second": {"r²SCAN": 6.0, "HSE06": 5.1, "DD-PBE0": 5.0, "HISS": 4.5, "HSE06, relaxed": 5.1}, "range_in_decades": 1.4, "H's_rate_over_D's": 1.1}}}]}], "note_on_the_runs": "A run of rough relaxations has up to four, with the time of all and the steps of the longest.", "run_times": ["rough r²SCAN relaxations of a search, in our DFT code, 11 runs (169 atoms): 184 to 549 s each on 8 vCPUs (AMD EPYC).", "rough r²SCAN bands, with their saddles and descents, in our DFT code, 45 runs (169 atoms): 108 to 2,260 s each on 8 vCPUs (AMD EPYC).", "r²SCAN saddle search and single point, in our DFT code, 6 runs (169 atoms): 309 to 662 s each on 8 vCPUs (AMD EPYC, Intel Xeon).", "single points in HSE06, DD-PBE0, HISS, with the search for lower states, in our DFT code, 10 runs (169 atoms): 39 to 62 s each on one H200.", "HSE06 saddle search and single point, in our DFT code, 5 runs (169 atoms): 28 to 56 s each on one H200.", "r²SCAN relaxation and single point, in our DFT code, 5 runs (169 atoms): 216 to 270 s each on 8 vCPUs (AMD EPYC, Intel Xeon).", "HSE06 relaxation and single point, in our DFT code, 5 runs (169 atoms): 23 to 29 s each on one H200.", "the whole cell's rough r²SCAN force constants, by finite differences, in our DFT code, 7 runs (169 atoms): 173 to 235 s each on one H200.", "the whole cell's rough r²SCAN force constants, by finite differences, in our DFT code (169 atoms): 189 s on one H100.", "single points in r²SCAN, HSE06, DD-PBE0, HISS, with the search for lower states, in our DFT code, 2 runs (169 atoms): 42 to 52 s each on one H100."]}